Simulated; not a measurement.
{"formula": "WMo2O6", "space_group": "P4_2/mnm", "property": "dielectric response", "method": {"name": "r²SCAN+U (U = 3 eV on W and 2.7 eV on Mo) finite displacements for the vibrations and the Born charges, by forces and Berry phases, and PBEsol+U (U = 4.38 eV on Mo and 6.2 eV on W) perturbation theory for the electronic permittivity, at 0 K, in its magnetic order", "program": "dft", "known_error": "In our tests on magnetic insulators, nearly all with a U, PBEsol's electronic permittivity on its own structures was typically 17% above the measured one (17 crystals, whose mean errors ran from 5 to 40%), and in CrN, where it stood in as it does here, both permittivities were about 35% above those of one measured film, but no tested crystal had a moment on a 4d or 5d metal."}, "notes": ["The indices and the reflectance, at normal incidence, hold well below the gap and above the vibrations, and the polarisability is by Clausius and Mossotti's relation. A single permittivity is a mean over directions, and the single index and the reflectance follow from the mean electronic permittivity. The principal indices are listed lowest first, and the birefringence is their spread.", "Tensors have x along a and y in the plane of a and b, and a Born tensor is that of the atom at its site's listed position, with a row for each direction of the field. An element's sites are numbered in the structure's order.", "The listed frequencies are harmonic, at Γ and transverse, with each degenerate set given once. Stability away from Γ wasn't calculated.", "The values leave out spin–orbit coupling.", "The remaining notes are on the crystal's structure and ground state.", "The gap in r²SCAN+U may be too narrow, but a U on Mo or W can also open a gap in a crystal that is really a metal.", "r²SCAN+U can choose the wrong magnetic order, or give one to a crystal that really has none."], "caution": "Some of these results are doubtful; see the notes after them.", "values": {"static_permittivity": 18.0, "electronic_permittivity": 6.76, "ionic_permittivity": 11.2, "refractive_index": 2.6, "principal_refractive_indices": [2.582, 2.582, 2.639], "birefringence": 0.058, "reflectance_below_the_gap": 0.198, "electronic_polarisability_Å3_per_formula_unit": 16.8, "static_permittivity_tensor": [[15.8, 0, 0], [0, 15.8, 0], [0, 0, 22.4]], "electronic_permittivity_tensor": [[6.66, 0, 0], [0, 6.66, 0], [0, 0, 6.97]], "born_charges_e": [{"site": "W", "mean": 8.38, "tensor": [[8.03, 1.03, 0], [1.03, 8.03, 0], [0, 0, 9.08]]}, {"site": "Mo", "mean": 3.63, "tensor": [[3.33, 0.52, 0], [0.52, 3.33, 0], [0, 0, 4.23]]}, {"site": "O1", "mean": -2.57, "tensor": [[-2.89, -1.94, 0], [-1.94, -2.89, 0], [0, 0, -1.95]]}, {"site": "O2", "mean": -2.62, "tensor": [[-2.23, -1.23, -0.74], [-1.23, -2.23, -0.74], [-0.29, -0.29, -3.41]]}], "infrared_active_frequencies_cm-1": [83, 228, 253, 272, 283, 321, 361, 435, 498, 507, 602, 668], "permittivity_that_each_adds": [0.05, 0.43, 1.23, 0.2, 0.49, 1.91, 3.71, 0.28, 0.01, 1.11, 1.59, 0.2], "other_optical_frequencies_cm-1": [131, 155, 156, 201, 214, 225, 249, 254, 262, 288, 298, 400, 403, 417, 419, 491, 509, 521, 604, 611, 648, 652, 732, 814, 819], "highest_polar_longitudinal_frequency_cm-1": 753}, "structure": {"cell": {"a": 4.776, "c": 9.368}, "sites": [["W", "2a", 0, 0, 0], ["Mo", "4e", 0, 0, 0.3359], ["O", "4f", 0.2873, 0.2873, 0], ["O", "8j", 0.3106, 0.3106, 0.3477]], "relaxed_in": "r²SCAN+U (U = 3 eV on W and 2.7 eV on Mo)", "starting_structure": "a calculated one from the Alexandria database"}, "ground_state": {"method": "r²SCAN+U", "program": "dft", "energy_above_hull_meV_per_atom": 0, "magnetic_order": "antiferromagnetic"}, "notes_on_the_results": {"notes": ["Perturbation theory here doesn't take r²SCAN with spin, so the electronic permittivity is PBEsol+U's, on the same structure. HSE06 gave no electronic permittivity. The response to a field didn't converge with the k-points of our usual mesh, and no finer one was run. So PBEsol stood in for HSE06, with a U of 4.38 eV on Mo and 6.2 eV on W. In our tests PBEsol+U's value was 8 to 34% above HSE06's in seven magnets, and 81% in one with a narrow gap, so it doesn't compare well with another crystal's in HSE06.", "Of the 11.2 that the ions add to the mean permittivity, 3.71 comes from the vibration at 361 cm⁻¹ (kinetic energy 68% O and 32% Mo), 1.91 from that at 321 cm⁻¹ (85% O and 12% Mo) and 1.59 from that at 602 cm⁻¹ (97% O). The lowest vibration that adds 0.1 or more is at 228 cm⁻¹ (52% W and 41% Mo), and adds 0.43. The polar vibrations' mean frequency, weighted by what each adds and taken over inverse squares, is 344 cm⁻¹. That leaves out those under 228 cm⁻¹, which together add only 0.05.", "The lowest optical vibration's kinetic energy is 64% W, 24% Mo and 12% O, and the highest one's 99% O.", "The structure's symmetry forbids piezoelectricity.", "For comparison, the crystal was relaxed again and calculated wholly in PBEsol, with a U of 4.38 eV on Mo and 6.2 eV on W. Its volume there is 0.6% smaller. That gives a mean electronic permittivity of 6.86 and a static one of 16.8, with the lowest vibration at 83 cm⁻¹. That relaxation, and any run in PBEsol with phonons or Berry phases, count in this record's times, but not in its values.", "A separate calculation in HSE06, on the structure that is given, and free to go on to a finer k-mesh, gave a mean electronic permittivity of 7.73.", "The remaining notes are on the crystal's structure and ground state.", "A U works against bonds between atoms of Mo or W, and favours moments in their place: in our tests with r²SCAN, it removed the pairs of MoO₂'s measured structure, and took the real La₂Mo₂O₇ from 9 to 67 meV per atom above the hull. Here such atoms have moments and lie near enough to bond, so those moments, the structure and any gap may be false, and the crystal may seem more stable than it is."]}, "run_times": {"this_property": ["r²SCAN+U finite-difference Γ-point phonons with their ground state (18 atoms, 64 k-points, spin-polarised): 4.5 min on 16 vCPUs (AMD EPYC).", "r²SCAN+U single point with Berry-phase polarisation, 3 runs (18 atoms, 108 k-points, spin-polarised): 2.1 to 2.5 min each on 4 vCPUs (AMD EPYC), summing to 7.2 min.", "r²SCAN+U single point with Berry-phase polarisation, 10 runs (18 atoms, 108 k-points, spin-polarised): 55 to 89 s each on 16 vCPUs (AMD EPYC), summing to 11 min.", "HSE06 single point (18 atoms, 18 k-points, spin-polarised): 30 s on 16 vCPUs (AMD EPYC).", "HSE06 DFPT permittivity and Born charges with their ground state (18 atoms, 18 k-points, spin-polarised): 14 min on 16 vCPUs (AMD EPYC).", "PBEsol+U single point, 3 runs (18 atoms, spin-polarised): from 19 s (75 k-points) to 42 s (192 k-points) on 4 vCPUs (AMD EPYC), summing to 1.7 min.", "PBEsol+U single point with band energies, 2 runs (18 atoms, 192 k-points, bands at 46 k-points, spin-polarised): 20 s each on 16 vCPUs (AMD EPYC).", "PBEsol+U single point with band energies, 7 runs (18 atoms, 192 k-points, spin-polarised): from 40 s (bands at 7 k-points) to 56 s (bands at 21 k-points) on 4 vCPUs (AMD EPYC), summing to 5.3 min.", "PBEsol+U DFPT permittivity and Born charges with their ground state (18 atoms, 18 k-points, spin-polarised): 93 s on 4 vCPUs (AMD EPYC).", "PBEsol+U DFPT permittivity and Born charges with their ground state (18 atoms, 64 k-points, 240-point k-mesh for the field's response in a reduced basis, spin-polarised): 3.4 min on 16 vCPUs (AMD EPYC).", "PBEsol+U relaxation (18 atoms, 75 k-points, spin-polarised, 6 steps): 10 s on 16 vCPUs (AMD EPYC).", "PBEsol+U DFPT Γ-point phonons, permittivity and Born charges with their ground state (18 atoms, 64 k-points, 240-point k-mesh for the field's response in a reduced basis, spin-polarised): 12 min on 16 vCPUs (AMD EPYC).", "Together these used 14 vCPU-hours."]}}